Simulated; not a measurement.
{"formula": "Ga7AlAs8", "space_group": "F-43m", "property": "vacancy", "of": {"defect": "As vacancy", "site": ["As", "16e", 0.875, 0.875, 0.875], "charge": 0}, "method": {"name": "r²SCAN supercell, relaxed in a fixed cell", "program": "dft", "known_error": "In 25 pure metals the vacancy's energy was 0.3 eV from the measured one on average and up to 1.1 eV off, and five vacancies other than O's in compounds with a gap were 0.2 to 1.1 eV too low; no alloy or metallic compound was checked, and of magnetic compounds only two oxides, whose O vacancies were 0.3 and 0.9 eV too high."}, "notes": ["It is in a supercell of 64 atoms that repeats every 11.3 Å.", "In the compound the chemical potential of As is at most its element's, and wherever it is lower, the vacancy costs less by as much.", "Only the neutral defect was calculated, though in a crystal with a gap a charged one may cost less.", "An element's sites are numbered in the order in which the structure lists them."], "structure": {"cell": {"a": 11.337}, "sites": [["Ga", "4a", 0, 0, 0], ["Ga", "24g", 0.0002, 0.25, 0.25], ["Al", "4b", 0.5, 0.5, 0.5], ["As", "16e", 0.3751, 0.3751, 0.3751], ["As", "16e", 0.875, 0.875, 0.875]], "relaxed_in": "r²SCAN", "starting_structure": "an ordered model of a disordered alloy, made by putting other elements into a structure from the Materials Project or the Crystallography Open Database and relaxing it with the learned potential PET-OMat"}, "values": {"formation_energy_with_its_atom_put_in_its_element_eV": 3.95, "the_same_with_no_atom_moved_eV": 4.22, "element_as": "black As (space group Cmce, not its usual form)", "change_of_net_moment_muB": 0.9}, "ground_state": {"method": "r²SCAN", "program": "dft", "energy_above_hull_meV_per_atom": 1, "magnetic_order": "none"}, "notes_on_the_results": {"notes": ["Of the sites that DFT relaxed, the cheapest is As2.", "Relaxing moves the nearest atoms: 4 Ga by 0.24 Å inwards on average. The distances that shorten by 0.4 Å or more, to under 3.6 Å, are 3 Ga–Ga from 4.01 to 3.60 Å.", "The crystal's gap in r²SCAN is 1.08 eV, and the vacancy leaves 1.0 electrons in it, about 0.6 eV above the valence band (from 0.5 to 1.3 eV in this cell). Its empty levels lie down to about 0.2 eV under the conduction band.", "The final run's finer k-points raised the vacancy's energy by 0.27 eV, which is included. A learned potential (PET-OMat) gave DFT its first guesses. It also pushed the atoms around this vacancy to look for other minima, and the lowest that it reached in that way led DFT to the same energy as another starting structure. Also relaxed: As1, 0.08 eV higher (its largest move is Al's 0.36 Å and its highest filled level lies about 0.6 eV above the valence band).", "The remaining notes are on the crystal's structure and ground state.", "At its size, the gap in r²SCAN is typically 20 to 40% too narrow, by our tests, and can be under half the real one."]}, "run_times": {"this_property": ["The learned potential PET-OMat, relaxations of a supercell with a vacancy (63 atoms, 2 defect positions): 32 s on 16 vCPUs (AMD EPYC).", "r²SCAN relaxation in a fixed cell, 8 runs (4 k-points): from 16 s (63 atoms, 4 steps) to 38 s (63 atoms, 6 steps) on 16 vCPUs (AMD EPYC), summing to 3.4 min.", "r²SCAN single point, 12 runs (63 atoms, spin-polarised): from 21 s (4 k-points) to 82 s (3×3×3 k-mesh) on 16 vCPUs (AMD EPYC), summing to 7.4 min.", "r²SCAN single point, 3 runs: from 7 s (16 atoms, 16 k-points) to 28 s (63 atoms, 4 k-points) on 4 vCPUs (AMD EPYC), summing to 58 s.", "Together these used 3.1 vCPU-hours.", "Its runs, timed or not, include those on the perfect crystal, but not any shared ones behind its element's energy."]}}